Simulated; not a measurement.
{"formula": "Sr2P6O17", "space_group": "P2_1", "property": "point defect", "of": {"defect": "Ni on Sr's site", "site": ["Sr", "2a", 0.19, 0, 0.3784]}, "method": {"name": "r²SCAN supercell at one k-point, searched from several starting structures in PBEsol, corrected for its size, and set against HSE06's band edges", "program": "VASP 6.6.1, with our DFT code for the band edges and the permittivity, and pydefect 0.10.1 for the correction", "known_error": "Twenty-nine levels of Ti to Cu, nearly all in tetrahedral semiconductors, were 0.2 eV from measured ones on average, but both in gaps of over 3.5 eV were 0.8 too high; formation energies were 0.5 eV off for Schottky and Frenkel pairs, nearly all in halides, and a like calculation of neutral oxygen vacancies was 0.8 eV off."}, "notes": ["An electron that might trap itself beside it wasn't sought. Only the nearest neighbours are listed, so longer bonds may be left out.", "The remaining notes are on the crystal's structure and ground state.", "The gap in r²SCAN is typically 20 to 30% too narrow, by our tests."], "caution": "Some of these results are doubtful; see the notes after them.", "structure": {"cell": {"a": 7.189, "b": 13.318, "c": 7.204, "beta": 105.33}, "sites": [["Sr", "2a", 0.19, 0, 0.3784], ["Sr", "2a", 0.2155, 0.7143, 0.6716], ["P", "2a", 0.0134, 0.7799, 0.1016], ["P", "2a", 0.2425, 0.4595, 0.0228], ["P", "2a", 0.2592, 0.4911, 0.4466], ["P", "2a", 0.318, 0.2695, 0.4985], ["P", "2a", 0.3243, 0.9666, 0.8817], ["P", "2a", 0.34, 0.1811, 0.8839], ["O", "2a", 0.079, 0.8212, 0.3], ["O", "2a", 0.0946, 0.552, 0.4727], ["O", "2a", 0.1238, 0.1846, 0.8908], ["O", "2a", 0.1443, 0.5239, 0.8617], ["O", "2a", 0.1464, 0.7505, 0.9882], ["O", "2a", 0.1521, 0.3537, 0.031], ["O", "2a", 0.1693, 0.1924, 0.4134], ["O", "2a", 0.2064, 0.3754, 0.4618], ["O", "2a", 0.2269, 0.979, 0.0359], ["O", "2a", 0.2553, 0.5065, 0.2223], ["O", "2a", 0.2469, 0.9033, 0.7091], ["O", "2a", 0.3517, 0.076, 0.7856], ["O", "2a", 0.3634, 0.2614, 0.7338], ["O", "2a", 0.4564, 0.5155, 0.5623], ["O", "2a", 0.455, 0.435, 0.0198], ["O", "2a", 0.479, 0.1921, 0.0709], ["O", "2a", 0.4942, 0.7748, 0.5459]], "relaxed_in": "r²SCAN", "starting_structure": "a measured one from the Crystallography Open Database"}, "values": {"stable_charges": null, "transition_levels": null, "formation_energy_with_fermi_level_at_valence_band_top_eV": null, "formation_energy_with_fermi_level_in_mid_gap_eV": null}, "ground_state": {"method": "r²SCAN", "program": "our DFT code", "energy_above_hull_meV_per_atom": 0, "magnetic_order": "none"}, "notes_on_the_results": {"notes": ["Charges from +2 to −2 were calculated, in a supercell of 100 atoms whose images lie 8.7 Å apart. There, at one mean-value k-point, away from Γ, VASP relaxed 25 defect structures with PBEsol, and then, with r²SCAN, the best at each charge that the defect held. A relaxation stops, often at its first step in the second functional, once it is predicted to gain under 4 meV more in the first or 8 meV in the second, and that gain is counted. One that runs out of steps may have up to 50 meV left. The size correction (after Kumagai and Oba) uses a static permittivity of 5.6 to 7.1 by axis. Of two sites it is on the one that is lowest at a charge of 0, by 0.20 eV in PBEsol. Its other charges were started only there, and on another site its levels may differ.", "The band edges are HSE06's, by our DFT code, 7.5 eV apart. Aligned by the mean electrostatic potential, HSE06's valence-band top lies 0.85 eV below r²SCAN's, and its conduction-band bottom 0.37 eV above r²SCAN's, whose gap is 6.26 eV with the supercell's settings. Unless it is said below, a deep level stays put while those edges move, so its depth changes by that edge's shift.", "The defect's levels aren't settled, since at a charge of +2, −1 and −2 a run didn't finish or didn't settle.", "The study goes on without counting those runs of the defect, so none of the numbers below is settled. That leaves no calculated state at a charge of −2, though one there may be stable. It may lie far lower, so any formation energy below may be far too high, and any charge beyond those that were calculated is a guess. As the Fermi level rises through the gap, the defect's charge goes from +1 to 0, then −1. (+1/0) lies 0.86 eV above the valence-band top and 6.62 eV below the conduction-band bottom. (0/−1) lies 5.82 eV above the valence-band top and 1.67 eV below the conduction-band bottom.", "At a charge of 0, with two unpaired electrons and 91% of the atoms' spin on one Ni, it has 5 O at 2.00 to 2.11 Å, where Sr had 7 O at 2.47 to 2.64 Å (of which 2 O are now 2.92 to 3.84 Å away), and lies 0.7 Å off the site, and 6 O atoms have moved 0.6 to 0.8 Å off their sites. At a charge of −1, with one unpaired electron and 94% of the atoms' spin on one Ni, it has 5 O at 2.08 to 2.28 Å, where Sr had 7 O at 2.47 to 2.64 Å (of which 2 O are now 3.01 to 3.65 Å away), and lies 0.5 Å off the site. At a charge of +1, with three unpaired electrons and 67% of the atoms' spin on one Ni, it has 5 O at 1.95 to 2.11 Å, where Sr had 7 O at 2.47 to 2.64 Å (of which 2 O are now 2.95 to 3.89 Å away), and lies 0.7 Å off the site, and 6 O atoms have moved 0.7 to 0.8 Å off their sites.", "Formation energy, not settled: 1.30 eV with the Fermi level in mid-gap (0.44 eV at the valence-band top and −0.37 eV at the conduction-band bottom), under the conditions of growth that favour the defect most, with chemical potentials, counted from the elements at 0 K, of −1.06 eV for Ni and −6.78 eV for Sr, in equilibrium with solid NiP₂O₆ from the Materials Project and solid NiP₄O₁₁ from the Materials Project. Where the energy is below zero, the defect would form until it had moved the Fermi level.", "At a charge of −1 the defect can capture a hole from the valence-band top, which frees 5.82 eV. Its luminescence isn't settled, since its levels aren't, so these numbers are only for information. The atoms then move, by 4.6 amu^½ Å in mass-weighted distance, and give 1.02 eV to phonons, so the emission peaks at 4.80 eV. Of that relaxation, 0.39 eV is the correction for the cell's size, mostly for the ions' polarisation beyond it. The motion and its forces are only those within the cell. By the forces that set off that motion, the phonons' mean energy is 76 meV, and so the Huang–Rhys factor is 14. That makes the band 0.65 eV wide at half its height in the cold, and 0.69 eV at 300 K. The two states' parabolas cross 5.6 eV up, which is the classical barrier to capture without light. Any error in HSE06's gap passes into these energies.", "At a charge of +2, +1, −1 and −2 at least one starting structure didn't settle, or rearranged the whole cell, and is left out. Where Ni has a partly filled d or f shell, its levels are less sure, since r²SCAN misplaces such a shell. The spin isn't settled, since with one unpaired electron the charge of +1 lies only about 0.14 eV higher than with three. At a charge of +2 a state with two unpaired electrons lay lowest in PBEsol, but had some of its charge in a band. So the one that was kept, with no unpaired electrons, may be an excited state, and that charge more stable than it seems."]}, "run_times": {"this_property": ["Our DFT code, r²SCAN single point (50 atoms, 20 k-points): 15 s on 16 vCPUs (AMD EPYC).", "Our DFT code, HSE06 single point with band energies (50 atoms, 12 k-points, bands at 1 k-point): 4.1 min on 32 vCPUs (AMD EPYC).", "Our DFT code, r²SCAN single point with band energies (50 atoms, 32 k-points, bands at 4 k-points): 25 s on 16 vCPUs (AMD EPYC).", "Our DFT code, r²SCAN DFPT Γ-point phonons, permittivity and Born charges with their ground state (50 atoms, 20 k-points, further k-points of its own for the field's response): 7.2 min on 16 vCPUs (AMD EPYC).", "pydefect, finite-size charge corrections, 16 runs: 2 to 6 s each on 4 vCPUs, summing to 47 s.", "Its runs, timed or not, include those on the perfect crystal, and any on an element, but not those behind its hull of competing phases."]}}